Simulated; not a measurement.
{"formula": "Ca(BH4)2", "space_group": "Fddd", "property": "electronic permittivity and Born charges", "method": {"name": "HSE06 perturbation theory, with the ions held, on the structure from r²SCAN", "program": "dft", "known_error": "In our tests of HSE06 on 19 crystals without moments, the electronic permittivity was typically 2% from the measured one, and at worst 35% too low."}, "notes": ["The indices and the reflectance, at normal incidence, hold well below the gap and above the vibrations, and the polarisability is by Clausius and Mossotti's relation. A single permittivity is a mean over directions, and the single index and the reflectance follow from the mean electronic permittivity. The principal indices are listed lowest first, and the birefringence is their spread.", "Tensors have x along a and y in the plane of a and b, and a Born tensor is that of the atom at its site's listed position, with a row for each direction of the field. An element's sites are numbered in the structure's order.", "The structure's stability wasn't tested in HSE06.", "The remaining notes are on the crystal's structure and ground state.", "The gap in r²SCAN is typically 20 to 30% too narrow, by our tests."], "values": {"electronic_permittivity": 2.59, "refractive_index": 1.61, "principal_refractive_indices": [1.59, 1.613, 1.627], "birefringence": 0.037, "reflectance_below_the_gap": 0.055, "electronic_polarisability_Å3_per_formula_unit": 8.63, "electronic_permittivity_tensor": [[2.53, 0, 0], [0, 2.65, 0], [0, 0, 2.6]], "born_charges_e": [{"site": "Ca", "mean": 2.26, "tensor": [[2.07, 0, 0], [0, 2.42, 0], [0, 0, 2.28]]}, {"site": "B", "mean": 0.2, "tensor": [[0.21, -0.06, 0], [0.01, 0.21, 0], [0, 0, 0.19]]}, {"site": "H1", "mean": -0.34, "tensor": [[-0.42, -0.13, 0.16], [-0.14, -0.2, 0.01], [0.18, -0.02, -0.41]]}, {"site": "H2", "mean": -0.32, "tensor": [[-0.2, 0.19, -0.05], [0.11, -0.51, 0.2], [0, 0.19, -0.25]]}]}, "structure": {"origin_choice": 2, "cell": {"a": 7.356, "b": 8.741, "c": 12.969}, "sites": [["Ca", "8a", 0.125, 0.125, 0.125], ["B", "16g", 0.125, 0.125, 0.3487], ["H", "32h", 0.0118, 0.3779, 0.5449], ["H", "32h", 0.1109, 0.0125, 0.4031]], "relaxed_in": "r²SCAN", "starting_structure": "a calculated one from the Materials Project"}, "ground_state": {"method": "r²SCAN", "program": "dft", "energy_above_hull_meV_per_atom": 0, "magnetic_order": "none"}, "run_times": {"this_property": ["HSE06 single point (22 atoms, 16 k-points): 7 s on 16 vCPUs (Intel Xeon).", "HSE06 DFPT permittivity and Born charges with their ground state (22 atoms, 16 k-points, further k-points of its own for the field's response): 15 s on 16 vCPUs (AMD EPYC).", "Together these used 5.9 vCPU-minutes."]}}